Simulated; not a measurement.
{"material": "Sb(0001) on MgTiO₃(10−14) (ilmenite structure)", "family": "metal films on oxides and halides", "design": {"metal": "Sb(0001)", "substrate": "MgTiO3(10-14)"}, "interface": "Sb(0001) on MgTiO₃(10−14) (ilmenite structure)", "metal_structure": "α-arsenic", "model": "A clean film on a clean face, at 0 K. It is strained to a common cell with at least six of its atoms to a layer, and never to a smaller one or a multiple of that, even where the two lattices match, so it usually meets the face at many different sites. The work of adhesion is the work to part them, or twice the metal's surface energy if that is less. The contact angle follows from it by the Young–Dupré equation.", "method": "r²SCAN+rVV10 with PAW at 450 eV, in the DFT code. The learned potential PET-MAD searched for the face's reconstruction and the film's placing, and DFT relaxed the lowest that it found, with the ceramic's lower half held and the film's outer layers rigid. There is no dipole correction. Each material's crystal and surface energy, and an insulator's band edges, were calculated once beforehand, and aren't among this design's timed runs.", "check_against_measurements": {"summary": "The work of adhesion was compared with published wetting, mostly read at second hand (Harding 1970, Ogino 1973, Li 1992, Gladkikh 2015, and others). Nearly all is of liquid drops, whose works were divided by 0.78, the median ratio of the liquids' measured tensions to the calculated surface energies. On 46 pairs, changes were 0.73 J/m² off, against 0.84 for predicting none, but changes of substrate alone were no better than predicting none, and Fe, Co and Ni on silica came out about 1 J/m² too low. So the least change is supported only for a change of metal. A single contact angle, fitted to all pairs, does better, at 0.60. Pairs that reacted in the laboratory were left out, though some are allowed here, such as Ti on MgO. The angle was not scored, and the height and the barrier are unchecked. Three pairs that were found later, on Y₂O₃ and BaTiO₃, were missed by 0.4 to 0.6 J/m², and leave those figures nearly as they are. Only 16 of the listed crystals were compared, so the rest are unchecked, as are films of Sb, Bi and compounds.", "properties": {"work of adhesion": {"bar": "missed, with an error in a change of 0.73 J/m² where at most 0.45 was allowed, and 73% of signs right where 80% were needed", "least_change_taken_as_resolved": "0.8 J/m²"}}, "failed": {"a work of adhesion's change between two substrates": "an error in a change of 0.68 J/m², against a bar of 0.45 and 0.60 for predicting no change"}}, "known_limit": "The work to part is the strained film's, while the metal's surface energy is the unstrained one. The contact angle, the cap on the work of adhesion and any interface energy therefore mix the two, and may be biased where the strain changes the film's area by over 5%, as it does in this cell. The size of that bias wasn't calculated.", "warnings": ["There is no Hubbard U, and no spin unless the metal is a magnet, so electrons that pass to the oxide's cations are poorly described."], "work_of_adhesion_J_per_m2": 0.38, "work_to_part_J_per_m2": 0.38, "work_to_part_before_sides_relax_J_per_m2": 0.43, "work_to_part_by_PET_MAD_J_per_m2": 0.18, "given_back_as_sides_relax_J_per_m2": {"film": 0.03, "ceramic": 0.02}, "contact_angle_degrees": 74, "metal_surface_energy_J_per_m2": 0.3, "ceramic_surface_energy_mean_of_both_faces_J_per_m2": 1.35, "first_layer_above_highest_ceramic_atom_angstrom": 2.25, "first_layer_to_nearest_ceramic_atom": {"Sb–O": {"least_angstrom": 2.84, "mean_angstrom": 3.24, "film_atoms": 10, "film_atoms_near_the_least": 4, "near_means_within_angstrom": 0.35}, "Sb–Mg": {"least_angstrom": 3.22, "mean_angstrom": 4.04, "film_atoms": 10, "film_atoms_near_the_least": 3, "near_means_within_angstrom": 0.35}, "Sb–Ti": {"least_angstrom": 3.21, "mean_angstrom": 3.96, "film_atoms": 10, "film_atoms_near_the_least": 3, "near_means_within_angstrom": 0.35}}, "in_the_top_angstrom_of_a_cell_of_the_bare_face": "3 O and 1 Ti", "area_angstrom2": 149.8, "film_principal_strains": [-0.0091, -0.0677], "angle_as_laid_between_film_shortest_in_plane_bond_and_face_shortest_repeat_degrees": 0.0, "k_mesh": [4, 2, 1], "electron_barrier_with_HSE06_edges_eV": 1.37, "ceramic_HSE06_gap_on_its_mesh_eV": 5.34, "barrier_range_over_the_middle_atoms_eV": 0.18, "barrier_definition": "The bulk's HSE06 conduction edge, lined up on the electrostatic potential at the slab's middle atoms, less the slab's r²SCAN+rVV10 Fermi level. The range is the span of those atoms' line-ups. That span is between single sites of a thin, relaxed slab, and isn't the mean's error. In 173 test designs the innermost atoms alone moved the mean by at most about 0.25 eV.", "bulk_HSE06_and_r2SCAN_edges_seconds_on_16_CPUs": 20, "crystals": ["MgTiO₃ is indexed in R-3, with a = 5.043 Å, c = 13.833 Å, as DFT relaxed it. It started from the Crystallography Open Database's entry 9003758, which PET-MAD relaxed first.", "Sb is indexed in R-3m, with a = 4.328 Å, c = 11.344 Å, as DFT relaxed it. It started from the Crystallography Open Database's entry 9009655, which PET-MAD relaxed first."], "structure_relaxed_by_PET_MAD": {"cell_angstrom": [[-6.145, 4.172, 0.0], [-11.332, -16.69, 0.0], [0.0, 0.0, 33.523]], "elements": ["O", "O", "O", "O", "O", "O", "O", "O", "O", "O", "O", "O", "Mg", "Mg", "Mg", "Mg", "Ti", "Ti", "Ti", "Ti", "Ti", "Ti", "Ti", "Ti", "Mg", "Mg", "Mg", "Mg", "O", "O", "O", "O", "O", "O", "O", "O", "O", "O", "O", "O", "O", "O", "O", "O", "O", "O", "O", "O", "O", "O", "O", "O", "Mg", "Mg", "Mg", "Mg", "Ti", "Ti", "Ti", "Ti", "Ti", "Ti", "Ti", "Ti", "Mg", "Mg", "Mg", "Mg", "O", "O", "O", "O", "O", "O", "O", "O", "O", "O", "O", "O", "O", "O", "O", "O", "O", "O", "O", "O", "O", "O", "O", "O", "Mg", "Mg", "Mg", "Mg", "Ti", "Ti", "Ti", "Ti", "Ti", "Ti", "Ti", "Ti", "Mg", "Mg", "Mg", "Mg", "O", "O", "O", "O", "O", "O", "O", "O", "O", "O", "O", "O", "O", "O", "O", "O", "O", "O", "O", "O", "O", "O", "O", "O", "Mg", "Mg", "Mg", "Mg", "Ti", "Ti", "Ti", "Ti", "Ti", "Ti", "Ti", "Ti", "Mg", "Mg", "Mg", "Mg", "O", "O", "O", "O", "O", "O", "O", "O", "O", "O", "O", "O", "Sb", "Sb", "Sb", "Sb", "Sb", "Sb", "Sb", "Sb", "Sb", "Sb", "Sb", "Sb", "Sb", "Sb", "Sb", "Sb", "Sb", "Sb", "Sb", "Sb", "Sb", "Sb", "Sb", "Sb", "Sb", "Sb", "Sb", "Sb", "Sb", "Sb", "Sb", "Sb", "Sb", "Sb", "Sb", "Sb", "Sb", "Sb", "Sb", "Sb", "Sb", "Sb", "Sb", "Sb", "Sb", "Sb", "Sb", "Sb", "Sb", "Sb", "Sb", "Sb", "Sb", "Sb", "Sb", "Sb", "Sb", "Sb", "Sb", "Sb"], "positions_angstrom": [[-9.433, -10.066, 5.5], [-6.6, -5.894, 5.5], [-3.767, -1.721, 5.5], [-12.266, -14.239, 5.5], [-12.129, -9.3, 6.184], [-9.296, -5.127, 6.184], [-6.463, -0.955, 6.184], [-14.962, -13.472, 6.184], [-7.04, -8.394, 6.15], [-4.207, -4.221, 6.15], [-1.374, -0.049, 6.15], [-9.873, -12.566, 6.15], [-14.084, -8.62, 6.618], [-11.251, -4.447, 6.618], [-8.418, -0.275, 6.618], [-16.917, -12.792, 6.618], [-10.927, -10.675, 6.478], [-8.094, -6.502, 6.478], [-5.261, -2.33, 6.478], [-13.76, -14.847, 6.478], [-8.335, -9.476, 6.797], [-5.502, -5.304, 6.797], [-2.669, -1.131, 6.797], [-11.168, -13.648, 6.797], [-11.407, -7.627, 7.056], [-8.574, -3.455, 7.056], [-5.741, 0.718, 7.056], [-14.24, -11.8, 7.056], [-9.414, -7.805, 7.119], [-6.582, -3.632, 7.119], [-3.748, 0.54, 7.119], [-12.247, -11.977, 7.119], [-13.373, -6.884, 7.176], [-10.54, -2.712, 7.176], [-7.707, 1.461, 7.176], [-16.206, -11.056, 7.176], [-10.017, -10.278, 8.0], [-7.184, -6.106, 8.0], [-4.351, -1.933, 8.0], [-12.85, -14.451, 8.0], [-11.251, -5.75, 8.139], [-8.418, -1.578, 8.139], [-5.585, 2.595, 8.139], [-14.084, -9.922, 8.139], [-7.784, -9.088, 8.873], [-4.951, -4.915, 8.873], [-2.118, -0.743, 8.873], [-10.616, -13.26, 8.873], [-11.808, -8.238, 8.94], [-8.975, -4.065, 8.94], [-6.142, 0.107, 8.94], [-14.641, -12.41, 8.94], [-9.797, -8.567, 9.203], [-6.964, -4.394, 9.203], [-4.131, -0.222, 9.203], [-12.63, -12.739, 9.203], [-12.937, -6.436, 9.178], [-10.104, -2.263, 9.178], [-7.271, 1.909, 9.178], [-15.77, -10.608, 9.178], [-13.068, -9.417, 9.631], [-10.235, -5.245, 9.631], [-7.402, -1.072, 9.631], [-4.57, 3.1, 9.631], [-10.009, -11.478, 9.638], [-7.176, -7.305, 9.638], [-4.343, -3.133, 9.638], [-12.842, -15.65, 9.638], [-14.166, -7.645, 9.895], [-11.334, -3.472, 9.895], [-8.5, 0.7, 9.895], [-16.999, -11.817, 9.895], [-9.219, -6.769, 9.95], [-6.386, -2.596, 9.95], [-3.553, 1.576, 9.95], [-12.052, -10.941, 9.95], [-11.893, -5.978, 10.678], [-9.06, -1.806, 10.678], [-6.227, 2.367, 10.678], [-14.726, -10.15, 10.678], [-9.855, -9.735, 10.856], [-7.022, -5.563, 10.856], [-4.19, -1.39, 10.856], [-12.688, -13.908, 10.856], [-12.528, -8.95, 11.599], [-9.695, -4.778, 11.599], [-6.865, -0.604, 11.601], [-15.362, -13.121, 11.6], [-7.581, -8.067, 11.645], [-4.752, -3.894, 11.649], [-1.923, 0.28, 11.649], [-10.418, -12.24, 11.647], [-14.571, -8.405, 11.888], [-11.737, -4.24, 11.897], [-8.907, -0.066, 11.897], [-6.075, 4.114, 11.883], [-11.513, -10.472, 11.912], [-8.68, -6.3, 11.907], [-5.851, -2.127, 11.908], [-14.348, -14.643, 11.913], [-8.816, -9.275, 12.344], [-5.987, -5.102, 12.35], [-3.162, -0.924, 12.354], [-11.656, -13.444, 12.35], [-11.947, -7.142, 12.326], [-9.117, -2.97, 12.327], [-6.289, 1.204, 12.324], [-14.785, -11.312, 12.327], [-9.939, -7.485, 12.596], [-7.108, -3.312, 12.603], [-4.279, 0.866, 12.608], [-12.776, -11.654, 12.602], [-7.815, -10.789, 12.661], [-4.987, -6.621, 12.671], [-2.165, -2.447, 12.682], [-10.656, -14.96, 12.675], [-10.501, -9.983, 13.421], [-7.667, -5.806, 13.417], [-4.841, -1.623, 13.414], [-13.338, -14.146, 13.422], [-11.732, -5.431, 13.564], [-8.9, -1.267, 13.558], [-6.079, 2.908, 13.53], [-14.57, -9.601, 13.548], [-8.376, -8.83, 14.361], [-5.544, -4.655, 14.369], [-2.722, -0.471, 14.383], [-11.215, -12.993, 14.38], [-12.33, -7.912, 14.415], [-9.508, -3.755, 14.441], [-6.683, 0.424, 14.466], [-15.17, -12.077, 14.445], [-10.346, -8.12, 14.463], [-7.514, -3.946, 14.478], [-4.689, 0.245, 14.49], [-13.184, -12.276, 14.476], [-7.269, -10.382, 14.711], [-4.463, -6.233, 14.722], [-1.638, -2.056, 14.727], [-10.105, -14.548, 14.724], [-13.635, -9.185, 15.056], [-10.798, -5.04, 15.089], [-7.988, -0.876, 15.082], [-5.168, 3.326, 15.038], [-10.515, -11.262, 15.004], [-7.687, -7.1, 14.975], [-4.849, -2.913, 14.966], [-2.014, 1.269, 15.0], [-8.542, -11.477, 15.383], [-5.74, -7.313, 15.406], [-2.904, -3.152, 15.418], [-11.372, -15.652, 15.399], [-9.643, -6.45, 15.365], [-6.81, -2.272, 15.371], [-4.002, 1.933, 15.375], [-12.493, -10.595, 15.373], [-12.34, -5.659, 16.068], [-9.528, -1.495, 16.058], [-6.703, 2.741, 16.031], [-15.17, -9.777, 16.058], [-12.076, -0.715, 18.298], [-10.149, -4.49, 18.28], [-14.357, -4.054, 18.154], [-12.444, -7.957, 18.179], [-16.672, -7.464, 18.237], [-14.684, -11.37, 18.365], [-18.984, -10.827, 18.461], [-16.87, -14.606, 18.624], [-21.197, -14.102, 18.502], [-7.795, -1.088, 18.508], [-12.198, -3.152, 19.81], [-10.26, -6.933, 19.754], [-14.42, -6.485, 19.698], [-12.494, -10.27, 19.88], [-16.672, -9.85, 19.839], [-14.7, -13.602, 20.198], [-18.957, -13.2, 20.062], [-16.989, -16.974, 20.232], [-9.932, 0.159, 20.004], [-7.973, -3.587, 19.903], [-5.678, -2.705, 22.731], [-9.884, -2.288, 22.731], [-7.944, -6.043, 22.731], [-12.15, -5.626, 22.731], [-10.21, -9.381, 22.731], [-14.416, -8.964, 22.731], [-12.477, -12.719, 22.731], [-16.683, -12.302, 22.731], [-14.743, -16.057, 22.731], [-18.949, -15.64, 22.731], [-11.932, -0.897, 24.241], [-9.993, -4.652, 24.241], [-14.198, -4.235, 24.241], [-12.259, -7.99, 24.241], [-16.465, -7.573, 24.241], [-14.525, -11.328, 24.241], [-18.731, -10.911, 24.241], [-16.792, -14.666, 24.241], [-20.998, -14.249, 24.241], [-7.726, -1.314, 24.241], [-12.041, -3.261, 26.512], [-10.102, -7.016, 26.512], [-14.308, -6.599, 26.512], [-12.368, -10.354, 26.512], [-16.574, -9.937, 26.512], [-14.634, -13.692, 26.512], [-18.84, -13.275, 26.512], [-16.901, -17.03, 26.512], [-9.775, 0.077, 26.512], [-7.835, -3.679, 26.512], [-5.678, -2.705, 28.023], [-9.884, -2.288, 28.023], [-7.944, -6.043, 28.023], [-12.15, -5.626, 28.023], [-10.21, -9.381, 28.023], [-14.416, -8.964, 28.023], [-12.477, -12.719, 28.023], [-16.683, -12.302, 28.023], [-14.743, -16.057, 28.023], [-18.949, -15.64, 28.023]]}, "structure_relaxed_by_DFT": {"cell_angstrom": [[-6.145, 4.172, 0.0], [-11.332, -16.69, 0.0], [0.0, 0.0, 33.523]], "elements": ["O", "O", "O", "O", "O", "O", "O", "O", "O", "O", "O", "O", "Mg", "Mg", "Mg", "Mg", "Ti", "Ti", "Ti", "Ti", "Ti", "Ti", "Ti", "Ti", "Mg", "Mg", "Mg", "Mg", "O", "O", "O", "O", "O", "O", "O", "O", "O", "O", "O", "O", "O", "O", "O", "O", "O", "O", "O", "O", "O", "O", "O", "O", "Mg", "Mg", "Mg", "Mg", "Ti", "Ti", "Ti", "Ti", "Ti", "Ti", "Ti", "Ti", "Mg", "Mg", "Mg", "Mg", "O", "O", "O", "O", "O", "O", "O", "O", "O", "O", "O", "O", "O", "O", "O", "O", "O", "O", "O", "O", "O", "O", "O", "O", "Mg", "Mg", "Mg", "Mg", "Ti", "Ti", "Ti", "Ti", "Ti", "Ti", "Ti", "Ti", "Mg", "Mg", "Mg", "Mg", "O", "O", "O", "O", "O", "O", "O", "O", "O", "O", "O", "O", "O", "O", "O", "O", "O", "O", "O", "O", "O", "O", "O", "O", "Mg", "Mg", "Mg", "Mg", "Ti", "Ti", "Ti", "Ti", "Ti", "Ti", "Ti", "Ti", "Mg", "Mg", "Mg", "Mg", "O", "O", "O", "O", "O", "O", "O", "O", "O", "O", "O", "O", "Sb", "Sb", "Sb", "Sb", "Sb", "Sb", "Sb", "Sb", "Sb", "Sb", "Sb", "Sb", "Sb", "Sb", "Sb", "Sb", "Sb", "Sb", "Sb", "Sb", "Sb", "Sb", "Sb", "Sb", "Sb", "Sb", "Sb", "Sb", "Sb", "Sb", "Sb", "Sb", "Sb", "Sb", "Sb", "Sb", "Sb", "Sb", "Sb", "Sb", "Sb", "Sb", "Sb", "Sb", "Sb", "Sb", "Sb", "Sb", "Sb", "Sb", "Sb", "Sb", "Sb", "Sb", "Sb", "Sb", "Sb", "Sb", "Sb", "Sb"], "positions_angstrom": [[-9.433, -10.066, 5.5], [-6.6, -5.894, 5.5], [-3.767, -1.721, 5.5], [-12.266, -14.239, 5.5], [-12.129, -9.3, 6.184], [-9.296, -5.127, 6.184], [-6.463, -0.955, 6.184], [-14.962, -13.472, 6.184], [-7.04, -8.394, 6.15], [-4.207, -4.221, 6.15], [-1.374, -0.049, 6.15], [-9.873, -12.566, 6.15], [-14.084, -8.62, 6.618], [-11.251, -4.447, 6.618], [-8.418, -0.275, 6.618], [-16.917, -12.792, 6.618], [-10.927, -10.675, 6.478], [-8.094, -6.502, 6.478], [-5.261, -2.33, 6.478], [-13.76, -14.847, 6.478], [-8.335, -9.476, 6.797], [-5.502, -5.304, 6.797], [-2.669, -1.131, 6.797], [-11.168, -13.648, 6.797], [-11.407, -7.627, 7.056], [-8.574, -3.455, 7.056], [-5.741, 0.718, 7.056], [-14.24, -11.8, 7.056], [-9.414, -7.805, 7.119], [-6.582, -3.632, 7.119], [-3.748, 0.54, 7.119], [-12.247, -11.977, 7.119], [-13.373, -6.884, 7.176], [-10.54, -2.712, 7.176], [-7.707, 1.461, 7.176], [-16.206, -11.056, 7.176], [-10.017, -10.278, 8.0], [-7.184, -6.106, 8.0], [-4.351, -1.933, 8.0], [-12.85, -14.451, 8.0], [-11.251, -5.75, 8.139], [-8.418, -1.578, 8.139], [-5.585, 2.595, 8.139], [-14.084, -9.922, 8.139], [-7.784, -9.088, 8.873], [-4.951, -4.915, 8.873], [-2.118, -0.743, 8.873], [-10.616, -13.26, 8.873], [-11.808, -8.238, 8.94], [-8.975, -4.065, 8.94], [-6.142, 0.107, 8.94], [-14.641, -12.41, 8.94], [-9.797, -8.567, 9.203], [-6.964, -4.394, 9.203], [-4.131, -0.222, 9.203], [-12.63, -12.739, 9.203], [-12.937, -6.436, 9.178], [-10.104, -2.263, 9.178], [-7.271, 1.909, 9.178], [-15.77, -10.608, 9.178], [-13.068, -9.417, 9.631], [-10.235, -5.245, 9.631], [-7.402, -1.072, 9.631], [-4.57, 3.1, 9.631], [-10.009, -11.478, 9.638], [-7.176, -7.305, 9.638], [-4.343, -3.133, 9.638], [-12.842, -15.65, 9.638], [-14.166, -7.645, 9.895], [-11.334, -3.472, 9.895], [-8.5, 0.7, 9.895], [-16.999, -11.817, 9.895], [-9.219, -6.769, 9.95], [-6.386, -2.596, 9.95], [-3.553, 1.576, 9.95], [-12.052, -10.941, 9.95], [-11.893, -5.978, 10.678], [-9.06, -1.806, 10.678], [-6.227, 2.367, 10.678], [-14.726, -10.15, 10.678], [-9.855, -9.735, 10.856], [-7.022, -5.563, 10.856], [-4.19, -1.39, 10.856], [-12.688, -13.908, 10.856], [-12.527, -8.95, 11.582], [-9.694, -4.774, 11.583], [-6.863, -0.6, 11.587], [-15.36, -13.119, 11.586], [-7.579, -8.067, 11.628], [-4.748, -3.895, 11.632], [-1.92, 0.275, 11.636], [-10.417, -12.242, 11.634], [-14.572, -8.405, 11.896], [-11.738, -4.237, 11.902], [-8.906, -0.064, 11.904], [-6.074, 4.116, 11.893], [-11.509, -10.47, 11.913], [-8.676, -6.297, 11.908], [-5.846, -2.125, 11.91], [-14.344, -14.642, 11.915], [-8.808, -9.273, 12.345], [-5.976, -5.1, 12.35], [-3.153, -0.925, 12.358], [-11.649, -13.443, 12.355], [-11.943, -7.148, 12.326], [-9.112, -2.977, 12.331], [-6.284, 1.199, 12.331], [-14.779, -11.317, 12.331], [-9.938, -7.481, 12.588], [-7.106, -3.309, 12.595], [-4.278, 0.865, 12.6], [-12.774, -11.654, 12.598], [-7.812, -10.791, 12.639], [-4.979, -6.622, 12.653], [-2.157, -2.45, 12.671], [-10.651, -14.962, 12.659], [-10.496, -9.98, 13.408], [-7.663, -5.803, 13.403], [-4.836, -1.626, 13.405], [-13.332, -14.151, 13.412], [-11.736, -5.422, 13.545], [-8.893, -1.258, 13.547], [-6.068, 2.914, 13.525], [-14.571, -9.595, 13.537], [-8.365, -8.828, 14.331], [-5.529, -4.653, 14.336], [-2.711, -0.473, 14.362], [-11.206, -12.994, 14.359], [-12.329, -7.906, 14.359], [-9.504, -3.749, 14.391], [-6.676, 0.431, 14.431], [-15.166, -12.07, 14.396], [-10.346, -8.116, 14.471], [-7.509, -3.942, 14.485], [-4.679, 0.255, 14.498], [-13.179, -12.269, 14.491], [-7.256, -10.388, 14.696], [-4.454, -6.244, 14.712], [-1.626, -2.066, 14.726], [-10.091, -14.555, 14.716], [-13.629, -9.178, 15.048], [-10.792, -5.038, 15.074], [-7.984, -0.873, 15.078], [-5.16, 3.334, 15.036], [-10.502, -11.264, 14.983], [-7.68, -7.1, 14.954], [-4.842, -2.92, 14.953], [-2.001, 1.259, 14.992], [-8.532, -11.479, 15.354], [-5.738, -7.32, 15.374], [-2.899, -3.159, 15.403], [-11.359, -15.659, 15.383], [-9.638, -6.44, 15.326], [-6.804, -2.264, 15.346], [-3.987, 1.947, 15.354], [-12.484, -10.58, 15.34], [-12.325, -5.671, 16.051], [-9.52, -1.508, 16.043], [-6.692, 2.742, 16.022], [-15.156, -9.78, 16.046], [-12.113, -0.709, 18.186], [-10.122, -4.473, 18.16], [-14.376, -4.087, 18.062], [-12.422, -7.956, 18.073], [-16.678, -7.475, 18.184], [-14.687, -11.419, 18.315], [-18.988, -10.793, 18.448], [-16.873, -14.622, 18.618], [-21.221, -14.056, 18.481], [-7.772, -1.063, 18.446], [-12.206, -3.15, 19.673], [-10.26, -6.923, 19.642], [-14.409, -6.498, 19.608], [-12.503, -10.264, 19.784], [-16.651, -9.853, 19.783], [-14.716, -13.594, 20.193], [-18.964, -13.188, 20.021], [-17.019, -16.967, 20.238], [-9.962, 0.156, 19.89], [-7.978, -3.57, 19.813], [-5.663, -2.718, 22.629], [-9.869, -2.3, 22.629], [-7.93, -6.056, 22.629], [-12.135, -5.638, 22.629], [-10.196, -9.394, 22.629], [-14.402, -8.976, 22.629], [-12.462, -12.732, 22.629], [-16.668, -12.314, 22.629], [-14.729, -16.07, 22.629], [-18.934, -15.652, 22.629], [-11.918, -0.91, 24.139], [-9.978, -4.665, 24.139], [-14.184, -4.248, 24.139], [-12.244, -8.003, 24.139], [-16.45, -7.586, 24.139], [-14.511, -11.341, 24.139], [-18.717, -10.924, 24.139], [-16.777, -14.679, 24.139], [-20.983, -14.262, 24.139], [-7.712, -1.327, 24.139], [-12.026, -3.274, 26.41], [-10.087, -7.029, 26.41], [-14.293, -6.612, 26.41], [-12.353, -10.367, 26.41], [-16.559, -9.95, 26.41], [-14.62, -13.705, 26.41], [-18.826, -13.288, 26.41], [-16.886, -17.043, 26.41], [-9.76, 0.064, 26.41], [-7.821, -3.691, 26.41], [-5.663, -2.718, 27.92], [-9.869, -2.3, 27.92], [-7.93, -6.056, 27.92], [-12.135, -5.638, 27.92], [-10.196, -9.394, 27.92], [-14.402, -8.976, 27.92], [-12.462, -12.732, 27.92], [-16.668, -12.314, 27.92], [-14.729, -16.07, 27.92], [-18.934, -15.652, 27.92]]}, "run_times": ["search of a film's placings with PET-MAD (220 atoms): 175 s on 16 vCPUs (AMD EPYC).", "r²SCAN+rVV10 relaxation of a slab (220 atoms): 461 s on 60 vCPUs (AMD EPYC).", "r²SCAN+rVV10 relaxation of a slab, 4 runs (60 to 160 atoms): 59 to 569 s each on 16 vCPUs (Intel Xeon).", "r²SCAN+rVV10 levels of a slab (220 atoms): 174 s on 60 vCPUs (AMD EPYC)."]}